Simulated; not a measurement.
{"formula": "PbTe", "space_group": "Pm-3m", "property": "Bader charges", "method": {"name": "r²SCAN+rVV10, with Bader's analysis of the density", "program": "our DFT code", "known_error": "In our tests on over 100 crystals, our DFT code's and VASP's mean charges of an element differed by 0.01 e in the median, and by about 0.3 e at most, in perchlorates, where our DFT code's match a calculation with all the electrons."}, "notes": ["A Bader charge is not an oxidation state: in a salt it's usually smaller, and in an alloy it also counts how the atoms share the space.", "Our own script averages the atoms' charges, and gives any maximum of the density on a bond between two like atoms of a non-metal or metalloid to those atoms.", "Electrons between the atoms, as in an electride, count as an atom's unless the density has a maximum there.", "The values leave out spin–orbit coupling."], "caution": "The crystal's structure or ground state is in some doubt; see the notes after the results.", "values": {"mean_charges_e": {"Pb": 0.73, "Te": -0.73}, "mean_basin_volumes_Å3": {"Pb": 26.5, "Te": 35.6}}, "structure": {"cell": {"a": 3.96}, "sites": [["Pb", "1a", 0, 0, 0], ["Te", "1b", 0.5, 0.5, 0.5]], "relaxed_in": "r²SCAN+rVV10", "starting_structure": "a calculated one from the Materials Project"}, "ground_state": {"method": "r²SCAN+rVV10", "program": "our DFT code", "energy_above_hull_meV_per_atom": 253, "magnetic_order": "none"}, "notes_on_the_results": {"notes": ["The remaining notes are on the crystal's structure and ground state.", "The crystal lies 253 meV per atom above another structure of this formula, a measured one (COD 9011358) in space group Fm-3m.", "Spin–orbit coupling takes the ground state's density of states at the Fermi level from 0.58 to 0.78 per eV per atom. So large a change may come from a sharp peak, and is then unreliable."]}, "run_times": {"this_property": ["Our DFT code, r²SCAN+rVV10 single point with Bader charges (2 atoms, 3,456 k-points): 6 s on 4 vCPUs (AMD EPYC)."]}}